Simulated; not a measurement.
{"formula": "Ba2GeAsP", "space_group": "P2_1/m", "property": "band gap", "method": {"name": "HSE06, without phonons or spin–orbit coupling", "program": "dft", "known_error": "In our tests HSE06 closed several narrow gaps, of up to 0.3 eV, and an optical one of 0.75 eV. A zero can also be false where the real crystal has a lower symmetry."}, "structure": {"cell": {"a": 7.758, "b": 4.476, "c": 8.81, "beta": 90.69}, "sites": [["Ba", "2e", 0.2428, 0.25, 0.4891], ["Ba", "2e", 0.2419, 0.25, 0.0045], ["Ge", "2e", 0.5844, 0.25, 0.2678], ["As", "2e", 0.8949, 0.25, 0.2486], ["P", "2e", 0.5461, 0.25, 0.7624]], "relaxed_in": "r²SCAN+rVV10", "starting_structure": "a calculated one from the Alexandria database"}, "values": {"band_gap_eV": 0.0}, "ground_state": {"method": "r²SCAN+rVV10", "program": "dft", "energy_above_hull_meV_per_atom": 95, "band_gap_eV": 0.0, "magnetic_order": "none"}, "run_times": {"this_property": ["HSE06 single point with band energies (10 atoms, 54 k-points, bands at 8 k-points): 28 s on 16 vCPUs (AMD EPYC)."]}}